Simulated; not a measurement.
{"formula": "B4PoO8", "space_group": "C2/c", "property": "electric field gradients and quadrupole couplings", "method": {"name": "r²SCAN", "program": "dft", "known_error": "In our tests on 74 crystals, 83 quadrupole couplings of various elements lay typically 10% from the measured ones, and within 25% four times in five, though small ones can be far off."}, "notes": ["The gradients are for atoms at rest. Vzz is the tensor's principal value of largest size. A coupling is the size of eQVzz/h, for the isotope's tabulated quadrupole moment Q (Stone, IAEA, INDC(NDS)-0833, 2021). A site's number counts its element's sites in the structure's order.", "Spin–orbit coupling is left out, which can move the gradients at and beside Po. In our tests it moved some heavy elements' by next to nothing, and Bi's in Bi₂Se₃ by over half.", "We haven't compared a gradient at Po with measurement, so the known error doesn't cover it.", "The remaining notes are on the crystal's structure and ground state.", "Nearly all the compounds of Po from which the hull is built are copies of like elements' compounds, so a missing competing phase is likelier than usual.", "Without spin–orbit coupling, the gap in r²SCAN of a compound of Pb, Bi or Po can be far wider than the real one, as it is in PbTe and Bi₂Te₃.", "With spin–orbit coupling a gap in r²SCAN is usually too narrow, so it needn't be nearer the real one than the gap without."], "caution": "Some of these results are doubtful; see the notes after them.", "structure": {"cell": {"a": 15.864, "b": 4.24, "c": 7.359, "beta": 114.6}, "sites": [["B", "8f", 0.1406, 0.1828, 0.4933], ["B", "8f", 0.1956, 0.3036, 0.202], ["Po", "4e", 0, 0.5974, 0.25], ["O", "8f", 0.0506, 0.2717, 0.487], ["O", "8f", 0.1325, 0.3068, 0.3006], ["O", "8f", 0.1564, 0.1484, 0.0127], ["O", "8f", 0.2161, 0.3546, 0.667]], "relaxed_in": "r²SCAN", "starting_structure": "a guess, made by putting other elements into another crystal's structure, with its cell estimated from like compounds, by learned potentials and a fit to DFT's volumes"}, "values": {"sites": {"B1": {"Vzz_1e21_V_per_m2": 0.71, "asymmetry": 0.69, "Vzz_axis": "towards a neighbouring O", "isotope": "11B", "quadrupole_coupling_size_MHz": 0.692, "highest_NQR_line_MHz": 0.373}, "B2": {"Vzz_1e21_V_per_m2": -0.7, "asymmetry": 0.78, "Vzz_axis": "at 19° to its shortest bond (to O)", "isotope": "11B", "quadrupole_coupling_size_MHz": 0.69, "highest_NQR_line_MHz": 0.378}, "Po": {"Vzz_1e21_V_per_m2": 57.9, "asymmetry": 0.85}, "O1": {"Vzz_1e21_V_per_m2": -8.6, "asymmetry": 0.64, "isotope": "17O", "quadrupole_coupling_size_MHz": 5.33, "highest_NQR_line_MHz": 1.5}, "O2": {"Vzz_1e21_V_per_m2": -10.9, "asymmetry": 0.56, "isotope": "17O", "quadrupole_coupling_size_MHz": 6.76, "highest_NQR_line_MHz": 1.92}, "O3": {"Vzz_1e21_V_per_m2": 9.37, "asymmetry": 0.94, "isotope": "17O", "quadrupole_coupling_size_MHz": 5.8, "highest_NQR_line_MHz": 1.55}, "O4": {"Vzz_1e21_V_per_m2": -13.5, "asymmetry": 0.09, "isotope": "17O", "quadrupole_coupling_size_MHz": 8.34, "highest_NQR_line_MHz": 2.5}}}, "ground_state": {"method": "r²SCAN", "program": "dft", "energy_above_hull_meV_per_atom": 0, "magnetic_order": "none"}, "notes_on_the_results": {"notes": ["By Löwdin's projections, B1's p orbital along the axis of Vzz holds 0.58 electrons, and the two across it 0.60 each on average; B2's p orbital along the axis of Vzz holds 0.60 electrons, and the two across it 0.57 each on average. These counts move charge from anions to cations, so they compare only between sites with like neighbours, and to about 0.03 electron. In our tests an imbalance of under 0.2 electron followed the gradient poorly.", "Where the asymmetry is near 1, Vzz's sign and axis say little."]}, "run_times": {"this_property": ["r²SCAN single point with electric field gradients (26 atoms, 200 k-points): 10 s on 16 vCPUs (Intel Xeon).", "r²SCAN single point (26 atoms, 200 k-points): 14 s on 16 vCPUs (Intel Xeon).", "Together these used 6.4 vCPU-minutes."]}}